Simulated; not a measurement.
{"formula": "Sb2S3", "space_group": "C2/m", "property": "Seebeck coefficient against doping and temperature", "of": {"carriers": "electrons"}, "method": {"name": "Boltzmann equation at a constant relaxation time, on HSE06's bands with spin–orbit coupling, as our own script fitted them to its levels and r²SCAN's", "program": "The DFT code and BoltzTraP2 26.3.1", "known_error": "In our only tests with gaps over 1 eV in r²SCAN, on three oxides and TiCoSb, whose gaps reach 2.2 eV, it fell short of all 14 measured coefficients, typically by a third. Our checks add no k-points between the lines that a note describes, so a value can occasionally be off by several times what they show, above all where many bands cross near an edge, as in a supercell."}, "notes": ["Each mass is that of one parabolic band with as many electrons and the same conductivity or Seebeck coefficient.", "The values without an axis are for grains of all orientations side by side. In so low a symmetry the axes are the conductivity's principal ones, which are found anew at each doping and temperature.", "While one sign of carrier conducts, the coefficient depends on how the relaxation time changes with energy, and not on its length. The second set of values has scattering in proportion to the density of states, which in doped crystals missed measurements by more, nearly always falling short, and sometimes had the wrong sign.", "The highest power factor is sought among the dopings of 10¹⁷ to 10²¹ per cm³ that give the coefficient the carriers' own sign, and leave the Fermi level within 0.5 eV of the gap.", "Doping only moves the Fermi level in the static crystal's bands, which is crude at 10²¹ per cm³. Phonon drag and polarons are left out, and whether the crystal can be so doped or so heated isn't calculated.", "The remaining notes are on the crystal's structure and ground state.", "The gap in r²SCAN+rVV10 is typically 20 to 30% too narrow, by our tests."], "caution": "The crystal's structure or ground state is in some doubt; see the notes after the results.", "values": {"net_doping_per_cm3": [1e+18, 1e+19, 1e+20, 1e+21], "seebeck_coefficient_microvolt_per_K": {"300 K": [-366, -194, -96, -23], "600 K": [-512, -321, -160, -44], "900 K": [-585, -389, -206, -65]}, "seebeck_coefficient_with_scattering_by_density_of_states_microvolt_per_K": {"300 K": [-288, -107, -28, -1], "600 K": [-395, -205, -69, -9], "900 K": [null, -278, -115, -18]}, "seebeck_coefficient_by_axis_microvolt_per_K": {"best conducting": {"300 K": [-360, -185, -117, -12], "600 K": [-550, -357, -182, -28], "900 K": [-608, -411, -219, -49]}, "second": {"300 K": [-389, -224, -84, null], "600 K": [-496, -305, -147, null], "900 K": [-575, -380, -203, null]}, "third": {"300 K": [-349, -170, -66, null], "600 K": [-468, -277, -121, null], "900 K": [-540, -345, null, null]}}, "conductivity_over_relaxation_time_1e18_per_ohm_m_s": {"300 K": [0.086, 0.83, 7.2, null], "600 K": [0.074, 0.73, 6.5, null], "900 K": [0.063, 0.63, 5.8, null]}, "conductivity_over_relaxation_time_by_axis_1e18_per_ohm_m_s": {"best conducting": {"300 K": [0.094, 0.9, 11, 70], "600 K": [0.095, 0.96, 10, 67], "900 K": [0.094, 0.94, 9.4, 63]}, "second": {"300 K": [0.083, 0.85, 6.8, null], "600 K": [0.073, 0.71, 5.9, null], "900 K": [0.059, 0.58, 5.2, null]}, "third": {"300 K": [0.08, 0.74, 4.3, null], "600 K": [0.053, 0.51, 3.6, null], "900 K": [0.037, 0.36, null, null]}}, "undoped_seebeck_coefficient_microvolt_per_K": {"900 K": null}, "undoped_seebeck_coefficient_with_scattering_by_density_of_states_microvolt_per_K": {"900 K": null}, "undoped_seebeck_coefficient_by_axis_microvolt_per_K": {"best conducting": {"900 K": null}, "second": {"900 K": null}, "third": {"900 K": null}}, "undoped_conductivity_over_relaxation_time_1e18_per_ohm_m_s": {"900 K": null}, "undoped_conductivity_over_relaxation_time_by_axis_1e18_per_ohm_m_s": {"best conducting": {"900 K": null}, "second": {"900 K": null}, "third": {"900 K": null}}, "undoped_carriers_of_each_sign_per_cm3": {"900 K": 5200000000000000.0}, "fermi_level_above_the_conduction_band_bottom_eV": {"300 K": [-0.04, 0.04, 0.16, 0.44], "600 K": [-0.15, -0.03, 0.12, 0.43], "900 K": [-0.3, -0.12, 0.08, 0.42]}, "conductivity_mass_in_electron_masses": {"300 K": [0.33, 0.34, 0.39, null], "600 K": [0.38, 0.39, 0.43, null], "900 K": [0.45, 0.45, 0.49, null]}, "seebeck_mass_in_electron_masses": {"300 K": [0.37, 0.42, 0.74, 0.75], "600 K": [0.58, 0.6, 0.72, 0.74], "900 K": [0.68, 0.68, 0.73, 0.74]}, "highest_power_factor_over_relaxation_time_1e10_W_per_m_K2_s": {"300 K": null, "600 K": null, "900 K": null}, "doping_at_that_power_factor_per_cm3": {"300 K": null, "600 K": null, "900 K": null}, "seebeck_coefficient_at_that_power_factor_microvolt_per_K": {"300 K": null, "600 K": null, "900 K": null}, "with_a_coefficient_of_at_least_100_microvolt_per_K": {"highest_power_factor_over_relaxation_time_1e10_W_per_m_K2_s": {"300 K": null}, "doping_at_that_power_factor_per_cm3": {"300 K": null}, "seebeck_coefficient_at_that_power_factor_microvolt_per_K": {"300 K": null}}, "gap_of_these_bands_eV": 1.55}, "structure": {"cell": {"a": 13.762, "b": 3.805, "c": 11.176, "beta": 80.95}, "sites": [["Sb", "4i", 0.1284, 0, 0.4894], ["Sb", "4i", 0.2847, 0, 0.8319], ["S", "4i", 0.1342, 0, 1.0729], ["S", "4i", 0.2925, 0, 0.3682], ["S", "4i", 0.4263, 0, 0.6556]], "relaxed_in": "r²SCAN+rVV10", "starting_structure": "a guess, made by putting other elements into a known structure and scaling its cell"}, "ground_state": {"method": "r²SCAN+rVV10", "program": "dft", "energy_above_hull_meV_per_atom": 50, "magnetic_order": "none"}, "notes_on_the_results": {"notes": ["The bands are r²SCAN's, corrected by a fit to HSE06's own levels at 42 k-points. Near the edges the fit misses a point that is left out of it by about 5 meV, on average.", "The bands have a gap of 1.55 eV, against a gap of 1.21 eV in r²SCAN with spin–orbit coupling.", "Within 0.3 eV of their bottom, the conduction bands have minima at the zone-boundary point k = (1, 0, 0) (one valley) and at the zone-boundary point k = (0, 0, 0.5) (one valley, 0.10 eV higher). Here k is in the reciprocal axes of the conventional cell. Valleys with a barrier of under 15 meV between them count as one. Where two bands cross, the interpolation can make the crossing look like a valley.", "The sums count the calculated bands' states within 1.2 eV of the band edges, with BoltzTraP2's limit on the Fermi function's argument (fd._FD_XMAX) set to 60. For the second set, our script finds the mean squared velocity at each energy in bins of 0.005 meV, on up to eight randomly shifted k-meshes.", "BoltzTraP2 interpolated the bands from 2,463 k-points that symmetry leaves distinct, and misses further points near the edges by about 1 meV. The crystal's lattice planes lie up to 11.0 Å apart, so each k-point near a band edge was put on a line of 16 across the zone, at right angles to those planes. As a check, the sums were repeated with lines of half as many, and with a Fourier series that is smoother from one line to the next, each time with other random shifts. That changes the given tables of Seebeck coefficients and conductivities by 5% or less, with a coefficient's size taken as at least 86 μV/K and at most 500. Any that it changes by over 5%, or doesn't give, is null, as is an axis's coefficient wherever its conductivity is. So is any mass or power factor that rests on one, or itself changes by over 10%, or whose best doping isn't settled.", "The undoped values hang on the gap, and the coefficient above all on the assumption that electrons and holes have the same relaxation time. At 900 K they hold only for a perfect crystal, since a real one's defects can outnumber so few carriers. At 300 and 600 K so few carriers cross the gap that they aren't given.", "The remaining notes are on the crystal's structure and ground state.", "The crystal's relaxation moved far from the starting structure.", "Started from a learned potential's guess instead, DFT relaxes the crystal into another form, with space group C2/m and 26.08 Å³ per atom, which is 12 meV per atom lower.", "The crystal lies 50 meV per atom above another structure of this formula, one from the Materials Project in space group Pnma."]}, "run_times": {"this_property": ["r²SCAN single point, 2 runs (10 atoms): 7 s (36 k-points) and 14 s (144 k-points) on 4 vCPUs (AMD EPYC).", "r²SCAN single point with band energies (10 atoms, 36 k-points, bands at 98 k-points): 6 s on 16 vCPUs (AMD EPYC).", "r²SCAN single point with band energies, 2 runs (10 atoms, 36 k-points): 9 s (bands at 15 k-points) and 12 s (bands at 31 k-points) on 4 vCPUs (AMD EPYC).", "r²SCAN+SOC single point with band energies, 5 runs (10 atoms, 36 k-points): from 7 s (bands at 6 k-points) to 37 s (bands at 135 k-points) on 16 vCPUs (AMD EPYC), summing to 99 s.", "Gaussian-process model of a hybrid's correction to the bands, 3 runs: 1 to 2 s each on 4 vCPUs (Intel Xeon), summing to 4 s.", "HSE06+SOC single point with band energies, 2 runs (10 atoms, 15 k-points, light settings): 82 s (bands at 16 k-points) and 92 s (bands at 20 k-points) on 16 vCPUs (AMD EPYC).", "r²SCAN+SOC single point with band energies, 16 runs (10 atoms, 36 k-points): from 27 s (bands at 136 k-points) to 70 s (bands at 137 k-points) on 16 vCPUs (Intel Xeon), summing to 12 min.", "BoltzTraP2, band interpolation and Boltzmann transport, 3 runs (10 atoms, 8 bands): from 15 s (1,243 irreducible k-points) to 41 s (2,463 irreducible k-points) on 4 vCPUs (AMD EPYC), summing to 88 s.", "BoltzTraP2, band interpolation and search for valleys (10 atoms, 8 bands, 286 irreducible k-points): 5 s on 4 vCPUs (AMD EPYC).", "Together these used 4.5 vCPU-hours."]}}